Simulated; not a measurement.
{"formula": "HfV2", "space_group": "I4_122", "property": "the elastic constants, and the bulk, shear and Young's moduli", "method": {"name": "small strains, starting from the crystal as relaxed in LAK", "program": "VASP 6.6.1", "run_in": "LAK", "as_run": ["VASP strained the relaxed crystal, in LAK."], "in_general": "The cell is strained slightly along each independent direction, its atoms are relaxed, and the elastic constants are read from the stresses, in the ground state's own method and magnetic order. The moduli are Hill's means for a dense polycrystal at 0 K. They say how a perfect crystal gives at first, and nothing of when it yields or breaks. Our DFT code, VASP or ABINIT gives the forces and stresses, and our own scripts fit the constants to them. Outside our DFT code they also relax the atoms, and they correct VASP's stress for its cutoff."}, "notes": ["VASP strained the relaxed crystal, in LAK."], "values": {"bulk_modulus_in_GPa": 124, "shear_modulus_in_GPa": 52, "Young's_modulus_in_GPa": 137}, "structure": {"cell": {"a": 5.563, "c": 6.897}, "sites": [["Hf", "4a", 0, 0, 0], ["V", "8f", 0.5065, 0.25, 0.125]], "relaxed_in": "LAK", "starting_structure": "a measured one from the Crystallography Open Database"}, "notes_on_the_results": {"notes": ["Elastic constants in GPa (atoms relaxed under strains of about 2%, x along a and y in the plane of a and b): C₁₁ = 194, C₁₂ = 61.8, C₁₃ = 106, C₃₃ = 192, C₄₄ = 48.4, C₆₆ = 70.1.", "A polycrystal, by Hill's mean: bulk modulus 124 GPa, shear modulus 52.1 GPa, Young's modulus 137 GPa, Poisson's ratio 0.32."]}, "run_times": {"this_calculation": ["The learned potential PET-OMat, finite-difference Hessian to precondition DFT's relaxation, 5 runs (12 atoms): 9 to 11 s each on 4 vCPUs (Intel Xeon), summing to 52 s.", "VASP, LAK relaxation in a fixed cell for the elastic constants, 5 runs (12 atoms, 1,089 k-points, spin-polarised): from 21 min (2 steps) to 6.5 h (9 steps) on 32 vCPUs, summing to 13 h.", "Together these used 431 vCPU-hours."]}}